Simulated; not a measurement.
{"formula": "Zr2Ta3Rh", "space_group": "P6_3/mmc", "property": "optical response and colour of a metal", "method": {"name": "r²SCAN", "program": "dft", "known_error": "In our tests on 21 metals, its reflectance near 633 nm missed the measured one by 4 percentage points in the median, but by 19 to 28 in copper, TiN and AuAl₂, and in an earlier test by 38 in VN."}, "notes": ["The spectrum is that of independent particles, without local fields or spin–orbit coupling. The free electrons' damping isn't calculated, but taken as 0.1 eV. The transitions between bands are smeared by 0.1 eV, and their lifetimes, which would smooth peaks and dips, are left out.", "A reflectance is a flat surface's at normal incidence, and the colour is that of its mirror reflection in daylight. They and ε are means over polarisations. The film is free-standing and has that mean ε, and the sunlight is AM1.5G. The sphere is far smaller than the wavelength, and a value for a range is a mean over photon energy. The dip is the lowest clear local minimum from 390 to 750 nm, and its place is only rough.", "The lowest plasmon is taken as the first energy at which ε₁ rises through zero with an ε₂ under 2, or under 5 if that zero is sharp. The strongest peak of energy loss can lie far higher. Over 8 eV ε₁ often grazes zero, so the plasmon can be many eV wide, and another zero could have counted. Its energy hasn't been tested against measurement."], "structure": {"cell": {"a": 5.578, "c": 8.584}, "sites": [["Zr", "4f", "1/3", "2/3", 0.059], ["Ta", "6h", 0.8312, 0.6624, 0.25], ["Rh", "2a", 0, 0, 0]], "relaxed_in": "r²SCAN", "starting_structure": "a guess, made by putting other elements into another crystal's structure, and relaxing or resizing it with learned potentials"}, "values": {"unscreened_plasma_energy_of_free_electrons_eV": 3.38, "least_unscreened_plasma_energy_over_polarisations_eV": 3.21, "polarisation_of_plasmon_and_onset": "along c", "lowest_plasmon_eV": 9.24, "interband_onset_eV": null, "reflectance_percent": {"450 nm": 52, "550 nm": 61, "633 nm": 63, "650 nm": 63}, "permittivity_at_633_nm": {"ε1": -4.8, "ε2": 31}, "dip_in_reflectance": {"wavelength_nm": 410, "reflectance_percent": 47}, "interband_ε2": {"0.5 eV": 69, "0.75 eV": 47, "1 eV": 44, "1.25 eV": 40, "1.5 eV": 37, "2 eV": 30, "3 eV": 15, "5 eV": 10}, "plasmonic_quality_−ε1/ε2_at_633_nm": 0.15, "colour_CIELAB": {"L*": 82, "a*": 0, "b*": 8, "C*": 8}, "sunlight_absorbed_by_an_opaque_piece_percent": 39, "daylight_through_a_10_nm_film_percent": 19, "width_of_hyperbolic_range_eV": 0.0, "absorption_of_a_small_sphere_in_water_um2_per_um3": {"400 to 700 nm": 14, "700 to 1350 nm": 3.5}, "mean_interband_ε2_from_800_to_2500_nm": 45}, "ground_state": {"method": "r²SCAN", "program": "dft", "energy_above_hull_meV_per_atom": 0, "magnetic_order": "none"}, "notes_on_the_results": {"notes": ["The free electrons' plasma energy is 3.38 eV (3.2 across c and 3.7 along c). The plasmon is given for light polarised along c, where the crystal conducts best. That polarisation's ε₁ first rises through zero at 0.68 eV, but with an ε₂ of 50 that is too damped to count as a plasmon. The lowest zero that is sharp, or has little loss, is the plasmon at 9.24 eV.", "Up to 8 eV, the mean ε₂ of the transitions between bands has a local peak of 12 at 5.4 eV. For light polarised along c, the ε₂ of the transitions between bands is already over 1 at 0.3 eV, the lowest energy that is looked at, so no onset is given. A clear window, in which it stays under 1 just above the plasmon, is looked for only where the plasmon lies under 5 eV.", "At 633 nm, depending on the polarisation, it reflects 60% across c and 67% along c, a contrast of 7 points.", "The absorption of a small sphere of it in water has no strong, clear peak between 0.5 and 5 eV, but rises to 45 μm² per μm³ by 5 eV. The sphere's plasmon needs ε₁ near −3.5 and a small ε₂.", "From 3.13 eV to 3.57 eV, ε₁ is negative for one polarisation and positive for another, and that is the widest of several such stretches. But to count as hyperbolic it has to be larger in size than ε₂ in both, and no such range is 0.05 eV wide. Within that stretch it comes nearest at 3.23 eV, where ε is 2.8 + 16i across c and −3.7 + 21i along c."]}, "run_times": {"this_property": ["r²SCAN single point with independent-particle optics (12 atoms, 320 k-points, 209 bands, k·p interpolation between the k-points): 2.4 min on 4 vCPUs (AMD EPYC)."]}}